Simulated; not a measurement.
{"formula": "Y6SnSi2", "space_group": "Immm", "property": "Mössbauer parameters", "of": {"nucleus": "119Sn"}, "method": {"name": "r²SCAN", "program": "dft", "known_error": "These runs use the DFT code's usual PAW data, as the ground state did."}, "notes": ["The parameters are for atoms at rest. Velocities are for the γ ray of 23.87 keV. The splitting has the sign of eQVzz, for the excited level's tabulated quadrupole moment Q of −132 mb (Stone, IAEA, INDC(NDS)-0833, 2021). A site's number counts its element's sites in the structure's order.", "The hyperfine field rests on the calculated magnetic order, leaves out its orbital and dipolar parts, and isn't given as a value. At Sb in Pd₂MnSb it was 15% too large (Phys. Rev. C 13, OSTI 7362589).", "The isomer shift is against CaSnO₃ or SnO₂, from the density at the nucleus by a straight line that is fitted to the measured shifts of 27 sites. How well it ranks similar crystals hasn't been tested.", "Spin–orbit coupling is left out, which can move the gradients at and beside Sn. In our tests it moved some heavy elements' by next to nothing, and Bi's in Bi₂Se₃ by over half.", "The gradients are those of the magnetic state, whose order, uneven filling of the orbitals or slight distortion can give a site a gradient or an asymmetry that the structure's symmetry forbids.", "Where the asymmetry is near 1, the signs and Vzz's axis say little."], "caution": "The crystal's structure or ground state is in some doubt; see the notes after the results.", "values": {"sites": {"Sn1": {"isomer_shift_mm_per_s": 1.85, "quadrupole_splitting_mm_per_s": 0.72, "Vzz_1e21_V_per_m2": -8.04, "asymmetry": 0.72, "Vzz_axis": "along b", "contact_hyperfine_field_T": null}, "Sn2": {"isomer_shift_mm_per_s": 1.66, "quadrupole_splitting_mm_per_s": 0.79, "Vzz_1e21_V_per_m2": -8.6, "asymmetry": 0.81, "Vzz_axis": "along c", "contact_hyperfine_field_T": null}}, "mean_isomer_shift_mm_per_s": 1.75}, "structure": {"cell": {"a": 9.501, "b": 9.692, "c": 10.346}, "sites": [["Y", "8l", 0, 0.2043, 0.2395], ["Y", "8m", 0.2965, 0, 0.321], ["Y", "8n", 0.2776, 0.1845, 0], ["Sn", "2a", 0, 0, 0], ["Sn", "2c", 0.5, 0.5, 0], ["Si", "4g", 0, 0.372, 0], ["Si", "4j", 0.5, 0, 0.1153]], "relaxed_in": "r²SCAN", "starting_structure": "a calculated one from the Alexandria database"}, "ground_state": {"method": "r²SCAN", "program": "dft", "energy_above_hull_meV_per_atom": 46, "magnetic_order": "ferrimagnetic", "kind_of_order_is_decided_in_this_method": false}, "notes_on_the_results": {"notes": ["At Sn1 the calculation gives a contact hyperfine field of size 0.1 to 0.6 T.", "At Sn2 the calculation gives a contact hyperfine field of size 0.8 T.", "By Löwdin's projections in the DFT code, Sn1's valence shell holds 1.36 s and 3.19 p electrons, of which the p orbital along the axis of Vzz holds 1.06 electrons, and the two across it 1.07 each on average; Sn2's valence shell holds 1.36 s and 3.33 p electrons, of which the p orbital along the axis of Vzz holds 1.16 electrons, and the two across it 1.08 each on average. These counts move charge from anions to cations, so they compare only between sites with like neighbours, and to about 0.03 electron. In our tests an imbalance of under 0.2 electron followed the gradient poorly. In a few test crystals an s electron was worth about +3.6 mm/s of shift, and a p electron −0.4.", "The remaining notes are on the crystal's structure and ground state.", "The magnetic order is undecided, since the lowest states are too close to rank with confidence. DFT often gives a metal weak moments that the real one lacks, so this one's may not be real."]}, "run_times": {"this_property": ["r²SCAN single point with electric field gradients (36 atoms, 108 k-points, spin-polarised): 8.9 min on 16 vCPUs (Intel Xeon).", "r²SCAN single point with electric field gradients on a coarser k-mesh as a check (36 atoms, 64 k-points, spin-polarised): 2.8 min on 16 vCPUs (Intel Xeon).", "r²SCAN single point, 2 runs (36 atoms, 108 k-points, spin-polarised): 4.9 to 15 min each on 16 vCPUs (AMD EPYC).", "Together these used 8.4 vCPU-hours."]}}